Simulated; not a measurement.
{"formula": "Ce3GaBr3", "space_group": "Pm-3m", "property": "relaxed structure and formation energy", "method": {"name": "r²SCAN+rVV10", "program": "dft", "known_error": "On compounds with a large volume per atom in our tests, it missed measured formation enthalpies by 0.06 eV per atom and volumes by 1.7% on average."}, "notes": ["A learned potential took the relaxation's first steps, and DFT finished it. No distortion of lower symmetry was looked for, except any that an order of spins or orbitals brings, so the crystal may be unstable against one.", "The hull is built from a list of measured and predicted phases of these elements, in the same method. Most of those were relaxed by a learned potential and then loosely by DFT, which in a few left the potential's cell as it was.", "The states at the Fermi level are averaged over about 0.1 eV.", "The formation energy is relative to fcc Ce, α-Ga and solid Br₂.", "Our list of phases has no other structure of this formula, so none was compared.", "r²SCAN leaves the 4f electron of trivalent Ce at the Fermi level, which can make an insulator a metal. A partly filled 4f shell has several states in r²SCAN, and a calculation can end in one that is up to 0.1 eV per atom above the lowest.", "Without a U, r²SCAN+rVV10 can turn an insulating oxide or halide with moments into a metal.", "r²SCAN+rVV10 can give a metal moments that are too large, or that the real one lacks, and can choose the wrong order.", "The moment on Ce is the spin alone, without the orbital moment, which opposes the spin and is usually larger."], "caution": "Some of these results are doubtful; see the notes after them.", "structure": {"cell": {"a": 6.044}, "sites": [["Ce", "3c", 0, 0.5, 0.5], ["Ga", "1b", 0.5, 0.5, 0.5], ["Br", "3d", 0.5, 0, 0]], "relaxed_in": "r²SCAN+rVV10", "before_relaxation": {"source": "a measured one from the Crystallography Open Database", "space_group": "Pm-3m", "cell": {"a": 6.004}, "sites": [["Ce", "3c", 0, 0.5, 0.5], ["Ga", "1b", 0.5, 0.5, 0.5], ["Br", "3d", 0.5, 0, 0]]}}, "values": {"formation_energy_eV_per_atom": -1.479, "energy_above_hull_meV_per_atom": 0, "cohesive_energy_eV_per_atom": 4.41, "band_gap_eV": 0.0, "states_at_fermi_level_per_eV_per_atom": 0.54, "unenhanced_sommerfeld_coefficient_mJ_per_K2_per_mol_of_atoms": 1.27, "density_g_per_cm3": 5.49, "volume_Å3_per_atom": 31.54, "magnetic_order": "antiferromagnetic", "kind_of_order_is_decided_in_this_method": false, "net_moment_μB_per_formula_unit": 0.0, "dimensions_of_bonding": 3, "is_polar": false, "nearest_neighbours_Å": {"Ce–Br": 3.02, "Ce–Ga": 3.02}, "neighbours": {"Ce": "2 Ga at 3.02 Å and 4 Br at 3.02 Å", "Ga": "6 Ce at 3.02 Å [octahedron]", "Br": "4 Ce at 3.02 Å"}, "lowest_mixture_of_other_formulas": [{"formula": "Ce2Br5", "space_group": "P2_1/m", "share_of_atoms": 0.571, "formation_energy_eV_per_atom": -2.117, "structure_is_from": "the Materials Project"}, {"formula": "Ce2Ga", "space_group": "Pnma", "share_of_atoms": 0.367, "formation_energy_eV_per_atom": -0.428, "structure_is_from": "OQMD"}, {"formula": "CeGaBr", "space_group": "P-3m1", "share_of_atoms": 0.061, "formation_energy_eV_per_atom": -1.413, "structure_is_from": "OQMD"}], "energy_above_that_mixture_meV_per_atom": -26}, "measured": ["Measured at an unlisted temperature: a = 6.004 Å (Zeitschrift für Kristallographie - New Crystal Structures 220, 314, 2005; COD 8102915). The relaxed volume is 2.0% larger.", "Measured: volume 30.92 Å³/atom (293 K, diffraction)."], "notes_on_the_results": {"notes": ["One compound that might be among its lowest competing phases, Ce₁₀Ga₅Br₄ (from the Materials Project, space group I4/mcm, with 38 atoms in its primitive cell), went uncalculated, so the energy above the hull may be too low.", "The relaxed crystal is itself among the listed phases, one from the Materials Project, and the Materials Project or the COD lists a sample in its space group.", "The magnetic order is undecided, since the lowest states are too close to rank with confidence.", "The starting structure's symmetry leaves electrons in a partly filled degenerate level, so strains that split it were tried too, and led to this state.", "Spin–orbit coupling, which the search of orders leaves out, splits an f shell's levels by itself, so the real crystal may gain nothing by distorting."]}, "run_times": {"relaxation_and_ground_state": ["r²SCAN+rVV10 single point, 14 runs (7 atoms): from 17 s (256 k-points, light settings) to 5.5 min (5×5×5 k-mesh, spin-polarised, light settings) on 4 vCPUs (AMD EPYC), summing to 21 min.", "r²SCAN+rVV10 single point, 10 runs (spin-polarised): from 27 s (14 atoms, 128 k-points, light settings) to 26 min (14 atoms, 5×5×5 k-mesh, light settings) on 16 vCPUs (AMD EPYC), summing to 48 min.", "r²SCAN+rVV10 single point (14 atoms, 6×6×6 k-mesh, spin-polarised): 40 min on 32 vCPUs (AMD EPYC).", "r²SCAN+rVV10 relaxation, 5 runs (7 atoms, spin-polarised): from 51 s (256 k-points, 5 steps) to 5.5 min (196 k-points, 6 steps) on 16 vCPUs (AMD EPYC), summing to 15 min.", "r²SCAN+rVV10 relaxation, with its SCF unconverged, 2 runs (7 atoms, spin-polarised): 61 s (196 k-points) and 93 s (500 k-points) on 16 vCPUs (AMD EPYC).", "r²SCAN+rVV10 single point, with its SCF unconverged (7 atoms, 200 k-points, spin-polarised, light settings): 5.0 min on 4 vCPUs (AMD EPYC).", "r²SCAN+rVV10 single point, with its SCF unconverged, 3 runs (spin-polarised): from 2.7 min (7 atoms, 432 k-points) to 23 min (14 atoms, 6×6×6 k-mesh) on 16 vCPUs (AMD EPYC), summing to 29 min.", "r²SCAN+rVV10 single point with band energies, with its SCF unconverged, 3 runs (14 atoms, 6×6×6 k-mesh, bands at 260 k-points, spin-polarised): 13 to 23 min each on 16 vCPUs (AMD EPYC), summing to 55 min.", "r²SCAN+rVV10 single point with band energies (14 atoms, 6×6×6 k-mesh, bands at 260 k-points, spin-polarised): 92 min on 32 vCPUs (AMD EPYC).", "r²SCAN+rVV10 single point with band energies (14 atoms, 6×6×6 k-mesh, bands at 260 k-points, spin-polarised): 44 min on 16 vCPUs (AMD EPYC).", "Together these used 124 vCPU-hours."]}}